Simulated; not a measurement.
{"formula": "Rb2HgPdF6", "space_group": "Fm-3m", "property": "Bader charges", "method": {"name": "r²SCAN, with Bader's analysis of the density", "program": "our DFT code", "known_error": "In our tests on over 100 crystals, our DFT code's and VASP's mean charges of an element differed by 0.01 e in the median, and by about 0.3 e at most, in perchlorates, where our DFT code's match a calculation with all the electrons."}, "notes": ["A Bader charge is not an oxidation state: in a salt it's usually smaller, and in an alloy it also counts how the atoms share the space.", "Our own script averages the atoms' charges, and gives any maximum of the density on a bond between two like atoms of a non-metal or metalloid to those atoms.", "The values leave out spin–orbit coupling.", "The remaining notes are on the crystal's structure and ground state.", "r²SCAN can choose the wrong magnetic order, or give one to a crystal that really has none."], "caution": "The crystal's structure or ground state is in some doubt; see the notes after the results.", "structure": {"cell": {"a": 8.848}, "sites": [["Rb", "8c", 0.25, 0.25, 0.25], ["Hg", "4a", 0, 0, 0], ["Pd", "4b", 0.5, 0.5, 0.5], ["F", "24e", 0.257, 0, 0]], "relaxed_in": "r²SCAN", "starting_structure": "a calculated one from the Materials Project"}, "values": {"mean_charges_e": {"Rb": 0.92, "Hg": 1.3, "Pd": 1.3, "F": -0.74}, "mean_basin_volumes_Å3": {"Rb": 25.8, "Hg": 17.4, "Pd": 14.2, "F": 15.0}}, "ground_state": {"method": "r²SCAN", "program": "our DFT code", "energy_above_hull_meV_per_atom": 18, "magnetic_order": "antiferromagnetic"}, "notes_on_the_results": {"notes": ["The remaining notes are on the crystal's structure and ground state.", "In its magnetic order, a distortion strains the crystal by up to 0.4%, which is averaged out in the structure that is given.", "Without a U, the gap in r²SCAN of a compound with moments on an open d shell can be several times too narrow."]}, "run_times": {"this_property": ["Our DFT code, r²SCAN single point with Bader charges (20 atoms, 108 k-points, spin-polarised): 18 s on 16 vCPUs (AMD EPYC)."]}}